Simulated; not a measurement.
{"formula": "C12H10N2O5", "space_group": "P-1", "property": "spin–orbit splittings at the band edges", "method": {"name": "r²SCAN with spin–orbit coupling", "program": "dft", "known_error": "In our tests on 11 semiconductors with no atom heavier than tellurium, r²SCAN's split-off energies were typically 5% under the measured ones (in Carrier and Wei, arXiv:cond-mat/0403409), while its gaps are usually too narrow, and its spin splittings have had only one test against measurement (Sakano et al., arXiv:1205.3005)."}, "notes": ["The bands, and so the gap, were made self-consistent with spin–orbit coupling, with no atom moved.", "The crystal has an inversion, which with time reversal keeps every level twofold, so no band's spins are split.", "Coordinates of k are in the reciprocal axes of the conventional cell.", "The remaining notes are on the crystal's structure and ground state.", "In a crystal of molecules, the gap in r²SCAN+rVV10 was typically 35 to 45% narrower than by G₀W₀ in our tests."], "values": {"r²SCAN_gap_without_the_coupling_eV": 2.53, "r²SCAN_gap_with_the_coupling_eV": 2.53, "valence_top_at": "near k = (0.25, −0.42, 0.54)", "conduction_bottom_at": "near k = (0.25, −0.17, 0.46)", "valence_spin_splitting_meV": 0, "valence_spin_splitting_coefficient_α_eV_Å": 0, "conduction_spin_splitting_meV": 0, "conduction_spin_splitting_coefficient_α_eV_Å": 0}, "structure": {"cell": {"a": 6.189, "b": 6.811, "c": 13.619, "alpha": 97.66, "beta": 92.53, "gamma": 106.78}, "sites": [["C", "2i", 0.0423, 0.0429, 0.2205], ["C", "2i", 0.1142, 0.884, 0.1729], ["C", "2i", 0.1489, 0.9193, 0.82], ["C", "2i", 0.1869, 0.1994, 0.9525], ["C", "2i", 0.2294, 0.2621, 0.6052], ["C", "2i", 0.265, 0.0425, 0.9069], ["C", "2i", 0.2962, 0.3411, 0.048], ["C", "2i", 0.305, 0.6166, 0.4118], ["C", "2i", 0.3101, 0.2027, 0.5172], ["C", "2i", 0.3859, 0.5585, 0.3233], ["C", "2i", 0.3792, 0.3851, 0.6856], ["C", "2i", 0.4568, 0.7358, 0.4912], ["H", "2i", 0.0536, 0.6471, 0.058], ["H", "2i", 0.0495, 0.2177, 0.6137], ["H", "2i", 0.1359, 0.1339, 0.2883], ["H", "2i", 0.1259, 0.5663, 0.4212], ["H", "2i", 0.2084, 0.7959, 0.7836], ["H", "2i", 0.1949, 0.1111, 0.4548], ["H", "2i", 0.2596, 0.8423, 0.1997], ["H", "2i", 0.2709, 0.4698, 0.26], ["H", "2i", 0.4147, 0.0163, 0.9391], ["H", "2i", 0.4074, 0.5412, 0.8206], ["O", "2i", 0.1642, 0.7408, 0.5888], ["O", "2i", 0.2114, 0.4809, 0.0783], ["O", "2i", 0.2903, 0.4454, 0.7667], ["O", "2i", 0.4618, 0.3015, 0.0886], ["O", "2i", 0.4927, 0.1052, 0.346], ["N", "2i", 0.0001, 0.2295, 0.9112], ["N", "2i", 0.3713, 0.7935, 0.5833]], "relaxed_in": "r²SCAN+rVV10", "starting_structure": "a measured one from the Crystallography Open Database"}, "ground_state": {"method": "r²SCAN+rVV10", "program": "dft", "energy_above_hull_meV_per_atom": 320, "magnetic_order": "none"}, "notes_on_the_results": {"notes": ["Without the coupling, neither edge is a threefold level that lies clear of the other bands, so no split-off energy is given.", "The remaining notes are on the crystal's structure and ground state.", "Its volume ends 7% smaller than in the measured structure from which it began. The calculation leaves out thermal and zero-point expansion."]}, "run_times": {"this_property": ["r²SCAN single point, 2 runs (58 atoms): 8 s (18 k-points) and 28 s (84 k-points) on 16 vCPUs (Intel Xeon).", "r²SCAN single point with band energies, 3 runs (58 atoms, 18 k-points): from 22 s (bands at 15 k-points) to 54 s (bands at 80 k-points) on 16 vCPUs (Intel Xeon), summing to 99 s.", "r²SCAN+SOC single point with band energies (58 atoms, 18 k-points, with a search for the band edges over many further k-points): 28 s on 16 vCPUs (Intel Xeon).", "Together these used 43 vCPU-minutes."]}}